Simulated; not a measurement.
{"formula": "Li2Mo2O5(SeO3)2", "space_group": "Pmn2_1", "property": "relaxed structure and ground state", "method": {"name": "MS2", "program": "VASP 6.6.1", "in_general": "The crystal is relaxed with density functional theory in VASP, a plane-wave PAW code, using MS2, a meta-GGA functional, with spin. DFT starts from a learned potential's guess (PET-MAD or PET-OMat) where that lies near the starting structure, and from the starting structure too where the guess goes far. A few collinear magnetic orders are tried wherever a moment survives, and the relaxation keeps the starting symmetry unless such an order lowers it. All this is at 0 K, for perfectly ordered crystals, without zero-point energy, spin–orbit coupling, a Hubbard U or long-range dispersion forces. VASP gives the energies, forces and stresses, and our own optimiser moves the atoms and the cell, with the stress corrected for the finite cutoff. In our tests, runs on one structure settled in states up to 0.17 eV per atom apart, and volumes were up to 8% too small."}, "values": {"volume_Å3_per_atom": 13.09, "density_g_per_cm3": 4.03, "formation_energy_eV_per_atom": -1.637, "band_gap_eV": 2.64, "least_direct_gap_eV": 2.67, "magnetic_order": "none"}, "structure": {"cell": {"a": 8.288, "b": 16.708, "c": 19.289}, "sites": [["Li", "2a", 0, 0.004, 0], ["Li", "2a", 0, 0.0153, 0.4858], ["Li", "2a", 0, 0.494, 0.2534], ["Li", "2a", 0, 0.4984, 0.7312], ["Li", "4b", 0.2257, 0.3391, 0.4928], ["Li", "4b", 0.2272, 0.165, 0.242], ["Li", "4b", 0.2305, 0.6736, 0.4874], ["Li", "4b", 0.2296, 0.8366, 0.2444], ["Mo", "4b", 0.2016, 0.8621, 0.5717], ["Mo", "4b", 0.2026, 0.8423, 0.0621], ["Mo", "4b", 0.2038, 0.0019, 0.8453], ["Mo", "4b", 0.2044, 0.6479, 0.8159], ["Mo", "4b", 0.2063, 0.4886, 0.0941], ["Mo", "4b", 0.2068, 0.3496, 0.813], ["Se", "2a", 0, 0.0109, 0.2223], ["Se", "2a", 0, 0.1708, 0.8786], ["Se", "2a", 0, 0.2373, 0.3895], ["Se", "2a", 0, 0.263, 0.6373], ["Se", "2a", 0, 0.2659, 0.1146], ["Se", "2a", 0, 0.4629, 0.9263], ["Se", "2a", 0, 0.521, 0.4682], ["Se", "2a", 0, 0.6562, 0.122], ["Se", "2a", 0, 0.7059, 0.6766], ["Se", "2a", 0, 0.7818, 0.3674], ["Se", "2a", 0, 0.7991, 0.9196], ["Se", "2a", 0, 0.9827, 0.678], ["O", "2a", 0, 0.0047, 0.7651], ["O", "2a", 0, 0.0081, 0.8962], ["O", "2a", 0, 0.1035, 0.2517], ["O", "2a", 0, 0.1808, 0.6826], ["O", "2a", 0, 0.2674, 0.8481], ["O", "2a", 0, 0.2727, 0.0304], ["O", "2a", 0, 0.3138, 0.4436], ["O", "2a", 0, 0.4011, 0.7919], ["O", "2a", 0, 0.4786, 0.0141], ["O", "2a", 0, 0.4928, 0.1427], ["O", "2a", 0, 0.6, 0.7855], ["O", "2a", 0, 0.6157, 0.4918], ["O", "2a", 0, 0.7249, 0.8586], ["O", "2a", 0, 0.7518, 0.091], ["O", "2a", 0, 0.7878, 0.6234], ["O", "2a", 0, 0.8025, 0.2842], ["O", "2a", 0, 0.8903, 0.0313], ["O", "2a", 0, 0.9167, 0.5517], ["O", "4b", 0.1551, 0.1955, 0.1349], ["O", "4b", 0.1555, 0.25, 0.5744], ["O", "4b", 0.1561, 0.2573, 0.3298], ["O", "4b", 0.1577, 0.729, 0.7308], ["O", "4b", 0.1569, 0.4756, 0.5161], ["O", "4b", 0.1568, 0.6142, 0.0761], ["O", "4b", 0.1582, 0.9631, 0.2679], ["O", "4b", 0.1607, 0.3983, 0.9177], ["O", "4b", 0.1596, 0.7123, 0.3783], ["O", "4b", 0.1616, 0.1318, 0.8338], ["O", "4b", 0.1638, 0.9186, 0.6733], ["O", "4b", 0.1644, 0.7704, 0.9691], ["O", "4b", 0.1688, 0.9851, 0.4137], ["O", "4b", 0.1683, 0.0909, 0.5248], ["O", "4b", 0.1696, 0.4117, 0.2689], ["O", "4b", 0.1702, 0.066, 0.0409], ["O", "4b", 0.1691, 0.5728, 0.2922], ["O", "4b", 0.1721, 0.4927, 0.6638], ["O", "4b", 0.1975, 0.8698, 0.1478], ["O", "4b", 0.2002, 0.7899, 0.5083], ["O", "4b", 0.2163, 0.9015, 0.828], ["O", "4b", 0.2216, 0.6119, 0.8989], ["O", "4b", 0.234, 0.2857, 0.744], ["O", "4b", 0.2363, 0.388, 0.0793]], "relaxed_in": "MS2", "starting_structure": "a measured one from the Crystallography Open Database", "before_relaxation": {"space_group": "Pmn2_1", "cell": {"a": 8.269, "b": 16.655, "c": 19.232}, "sites": [["Li", "2a", 0, 0.0016, 0], ["Li", "2a", 0, 0.0117, 0.4862], ["Li", "2a", 0, 0.4912, 0.2506], ["Li", "2a", 0, 0.4953, 0.7346], ["Li", "4b", 0.216, 0.3392, 0.4954], ["Li", "4b", 0.223, 0.1666, 0.2443], ["Li", "4b", 0.234, 0.6741, 0.4864], ["Li", "4b", 0.235, 0.838, 0.2448], ["Mo", "4b", 0.2011, 0.8625, 0.5733], ["Mo", "4b", 0.2022, 0.8428, 0.0637], ["Mo", "4b", 0.2037, 0.0024, 0.8477], ["Mo", "4b", 0.2042, 0.6478, 0.8172], ["Mo", "4b", 0.2061, 0.4896, 0.0961], ["Mo", "4b", 0.2066, 0.3508, 0.8149], ["Se", "2a", 0, 0.0107, 0.2245], ["Se", "2a", 0, 0.1726, 0.8814], ["Se", "2a", 0, 0.2366, 0.3904], ["Se", "2a", 0, 0.2642, 0.6385], ["Se", "2a", 0, 0.2661, 0.1167], ["Se", "2a", 0, 0.4655, 0.9284], ["Se", "2a", 0, 0.5183, 0.4701], ["Se", "2a", 0, 0.6584, 0.1257], ["Se", "2a", 0, 0.7058, 0.6767], ["Se", "2a", 0, 0.7807, 0.3693], ["Se", "2a", 0, 0.7983, 0.9206], ["Se", "2a", 0, 0.9834, 0.6806], ["O", "2a", 0, 0.0039, 0.7673], ["O", "2a", 0, 0.0078, 0.8986], ["O", "2a", 0, 0.1024, 0.2551], ["O", "2a", 0, 0.1826, 0.6853], ["O", "2a", 0, 0.2693, 0.8493], ["O", "2a", 0, 0.274, 0.0322], ["O", "2a", 0, 0.3126, 0.4442], ["O", "2a", 0, 0.4021, 0.7925], ["O", "2a", 0, 0.4801, 0.0161], ["O", "2a", 0, 0.4916, 0.1455], ["O", "2a", 0, 0.5989, 0.7867], ["O", "2a", 0, 0.613, 0.4939], ["O", "2a", 0, 0.7242, 0.8604], ["O", "2a", 0, 0.7544, 0.0942], ["O", "2a", 0, 0.7878, 0.6239], ["O", "2a", 0, 0.8003, 0.2857], ["O", "2a", 0, 0.8915, 0.0326], ["O", "2a", 0, 0.9177, 0.5523], ["O", "4b", 0.1546, 0.1971, 0.1355], ["O", "4b", 0.1548, 0.2505, 0.578], ["O", "4b", 0.1555, 0.2572, 0.3317], ["O", "4b", 0.1561, 0.7279, 0.7305], ["O", "4b", 0.1567, 0.4736, 0.5182], ["O", "4b", 0.1572, 0.616, 0.0809], ["O", "4b", 0.157, 0.9625, 0.2691], ["O", "4b", 0.159, 0.4019, 0.92], ["O", "4b", 0.1586, 0.7119, 0.3798], ["O", "4b", 0.1604, 0.1331, 0.8372], ["O", "4b", 0.1613, 0.92, 0.6756], ["O", "4b", 0.162, 0.7701, 0.9706], ["O", "4b", 0.1678, 0.9822, 0.4151], ["O", "4b", 0.1704, 0.0925, 0.5247], ["O", "4b", 0.1696, 0.4099, 0.2693], ["O", "4b", 0.1714, 0.065, 0.0435], ["O", "4b", 0.1712, 0.5716, 0.2944], ["O", "4b", 0.172, 0.4907, 0.6656], ["O", "4b", 0.1996, 0.873, 0.1486], ["O", "4b", 0.2009, 0.7931, 0.5076], ["O", "4b", 0.217, 0.902, 0.8334], ["O", "4b", 0.2223, 0.6094, 0.8992], ["O", "4b", 0.2358, 0.2891, 0.7452], ["O", "4b", 0.2369, 0.3889, 0.0828]]}}, "measured": ["The calculation began from the structure of COD 4330274 (Inorganic Chemistry, 2012, doi:10.1021/ic301334c)."], "notes_on_the_results": {"notes": ["Relaxed Li₂Mo₂O₅(SeO₃)₂: space group Pmn2_1, 204 atoms in the primitive cell, 13.09 Å³ per atom, 4.03 g/cm³", "Neighbours: Li1 and Li4 have 4 O at 1.92 to 2.00 Å [LiO₄ tetrahedron, angles 95 to 113°]. Li2 and Li3 have 5 O at 1.99 to 2.14 Å [LiO₅ square pyramid]. Li5, Li6 and Li7 have 6 O at 2.00 to 2.55 Å. Li8 has 6 O (5 at 1.96 to 2.24 and 1 at 2.55 Å). Mo1, Mo3 and Mo6 have 6 O (2 at 1.70 to 1.72, 2 at 1.94 to 1.97 and 2 at 2.20 to 2.31 Å, the nearest two 102 to 105° apart) [MoO₆ octahedron, uneven bonds, angles 71 to 105°]. Mo2, Mo4 and Mo5 have 6 O (2 at 1.70 to 1.72 and 4 at 1.95 to 2.33 Å, the nearest two 103 to 104° apart) [MoO₆ octahedron, uneven bonds, angles 71 to 104°]. Se1, Se2, Se3, Se4, Se5, Se6, Se7, Se8, Se9, Se10, Se11 and Se12 have 3 O at 1.63 to 1.79 Å [SeO₃ trigonal pyramid]. O1, O5, O9, O13, O14 and O15 have 1 Se at 1.71 to 1.72 Å and 2 Mo at 2.28 to 2.33 Å. O2, O8, O10, O11, O17 and O18 have 2 Mo at 1.94 to 1.96 Å and 1 Li at 1.99 to 2.14 Å. O3, O7, O12 and O16 have 1 Se at 1.64 to 1.65 Å and 2 Li at 2.13 to 2.15 Å. O4 and O6 have 1 Se at 1.63 Å and 2 Li at 2.55 Å. O19, O20, O21, O23, O25 and O27 have 1 Se at 1.76 to 1.79 Å, 1 Mo at 1.95 to 1.98 Å (Se–O–Mo 128 to 134°) and 1 Li at 2.21 to 2.39 Å. O22, O24, O26, O28, O29 and O30 have 1 Se at 1.72 to 1.73 Å, 1 Li at 2.02 to 2.13 Å and 1 Mo at 2.16 to 2.21 Å. O31, O32, O33, O34, O35, O36, O37, O38, O39, O40, O41 and O42 have 1 Mo at 1.70 to 1.72 Å and 1 Li at 1.92 to 2.07 Å. The shortest Mo–Mo distance is 3.34 Å, Li–Mo 3.37 Å and Li–Li 3.74 Å.", "Formation energy: −1.637 eV per atom, from bcc Li (space group Im-3m), bcc Mo (space group Im-3m), trigonal Se (space group P3_121) and O₂ molecules.", "Magnetism: no moments survive from a start with parallel spins.", "Band gap (MS2): 2.64 eV, indirect, from Γ to the zone-boundary point k = (0.5, 0.5, 0). The least direct gap is 2.67 eV, at the zone-boundary point k = (0.5, 0.5, 0). Here k is in the reciprocal axes of the conventional cell."]}, "run_times": {"this_calculation": ["The learned potential PET-MAD, first guess at the structure, which DFT may not use (204 atoms): 54 s on 4 vCPUs (Intel Xeon).", "VASP, MS2 single point (204 atoms, 4 k-points, spin-polarised, light settings): 3.9 h on 16 vCPUs (AMD EPYC).", "VASP, MS2 single point (204 atoms, 8 k-points): 3.4 h on 32 vCPUs (AMD EPYC).", "The learned potential PET-OMat, finite-difference Hessian to precondition DFT's relaxation (204 atoms): 3.2 min on 4 vCPUs (AMD EPYC).", "VASP, MS2 relaxation (204 atoms, 4 k-points, 9 steps): 9.4 h on 32 vCPUs (AMD EPYC).", "VASP, MS2 single point with band energies (204 atoms, 4 k-points, bands at 36 k-points): 7.5 h on 32 vCPUs (Intel Xeon).", "Together these used 712 vCPU-hours."]}}